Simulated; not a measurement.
{"formula": "Ag2HgSnTe2S2", "space_group": "C2", "property": "point defect", "of": {"defect": "N on Te's site"}, "method": {"name": "r²SCAN+rVV10 supercell at one k-point, searched from several starting structures in PBEsol, corrected for its size, and set against HSE06's band edges", "program": "VASP 6.6.1, with our DFT code for the band edges and the permittivity, and pydefect 0.10.1 for the correction", "known_error": "Twenty-four acceptors' levels were 0.26 eV from measured ones on average, and mostly too deep; formation energies were 0.5 eV off for Schottky and Frenkel pairs, nearly all in halides, and a like calculation of neutral oxygen vacancies was 0.8 eV off."}, "notes": ["Charges from +1 to −1 were calculated, in a supercell of 48 atoms whose images lie 11.4 Å apart. There, at one mean-value k-point, away from Γ, VASP relaxed nine defect structures with PBEsol, and then, with r²SCAN+rVV10, the best at each charge that the defect held. A relaxation stops, often at its first step in the second functional, once it is predicted to gain under 4 meV more in the first or 8 meV in the second, and that gain is counted. One that runs out of steps may have up to 50 meV left. The size correction (after Kumagai and Oba) uses a static permittivity of 13.5 to 17.2 by axis, from our DFT code's perturbation theory with r²SCAN. That functional gives this crystal a direct gap of only 0.26 eV, so the permittivity is a rough one, from a coarse k-mesh that avoids the points of high symmetry.", "Only the nearest neighbours are listed, so longer bonds may be left out.", "The remaining notes are on the crystal's structure and ground state.", "The ground state's two gaps alone don't show whether spin–orbit coupling has inverted the bands.", "r²SCAN+rVV10 puts Cu's and Ag's filled d levels too high, so such a compound's gap is typically 0.6 to 1.1 eV too narrow, and can close."], "caution": "Some of these results are doubtful; see the notes after them.", "structure": {"cell": {"a": 13.695, "b": 6.025, "c": 6.037, "beta": 115.1}, "sites": [["Ag", "4c", 0.247, 0, 0.3164], ["Hg", "2a", 0, 0.5451, 0], ["Sn", "2b", 0, 0.0584, 0.5], ["Te", "4c", 0.1405, 0.7852, 0.8666], ["S", "4c", 0.1143, 0.2687, 0.3588]], "relaxed_in": "r²SCAN+rVV10", "starting_structure": "a calculated one from the Open Quantum Materials Database"}, "values": {"host_band_gap_eV": 0.65, "stable_charges": [0, -1], "transition_levels": [{"charges": "0/-1", "above_valence_band_eV": 0.1, "below_conduction_band_eV": 0.55, "kind": "shallow acceptor"}], "formation_energy_with_fermi_level_at_valence_band_top_eV": {"+1": 4.09, "0": 3.84, "-1": 3.94}, "formation_energy_with_fermi_level_in_mid_gap_eV": 3.62, "growth_for_these_energies": {"favours_the_defect": "most", "chemical_potentials_from_elements_at_0_K_eV": {"N": -1.03, "Te": -0.24}, "in_equilibrium_with": ["the phases into which the crystal would decompose, in its place", "elemental Ag", "N₂ gas at 1000 K and 1 bar", "solid Ag₂Te from the Materials Project"]}}, "ground_state": {"method": "r²SCAN+rVV10", "program": "our DFT code", "energy_above_hull_meV_per_atom": 59, "magnetic_order": "none"}, "notes_on_the_results": {"notes": ["Aligned by the mean electrostatic potential, HSE06's valence-band top lies 0.30 eV below r²SCAN+rVV10's, and its conduction-band bottom 0.14 eV above r²SCAN+rVV10's, whose gap is 0.21 eV with the supercell's settings. These values leave out spin–orbit coupling, which narrows the ground state's gap by 0.07 eV. Unless it is said below, a deep level stays put while those edges move, so its depth changes by that edge's shift.", "The level (0/−1) is shallow: no deeper state of its hole was found by a search that began in PBEsol, and a hydrogen-like model with a calculated band mass of 1.7 free-electron masses binds it by roughly 0.1 eV. No positive state was found to be stable in the gap (though the crossing (+1/−1) lies only 0.07 eV inside the valence band).", "At a charge of −1, it has 1 Sn at 2.05 Å, 1 Hg at 2.19 Å and 2 Ag at 2.26 Å, where Te had 1 Sn at 2.77 Å, 1 Hg at 2.79 Å and 2 Ag at 2.80 to 2.83 Å, and lies 0.3 Å off the site, and 2 Ag atoms have moved 0.7 to 0.8 Å towards the defect's site.", "At a charge of +1 it or the atoms near it can rearrange, but the best such structure that was found misses being stable by 0.25 eV where it comes nearest: it has 1 Sn at 2.05 Å, 2 Ag at 2.17 to 2.22 Å and 1 Hg at 2.19 Å, where Te had 1 Sn at 2.77 Å, 1 Hg at 2.79 Å and 2 Ag at 2.80 to 2.83 Å, and lies 0.4 Å off the site, and 2 Ag atoms have moved 0.9 to 1.0 Å towards the defect's site.", "These energies put the crystal 59 meV per atom above its competing phases of other formulas, so it is taken as level with them, which narrows the chemical potentials' range or fixes them.", "N₂ is taken as no richer than at 1000 K and 1 bar, and all else is at 0 K. No growth is in equilibrium with so unstable a crystal. Its own atoms' chemical potentials are on average 0.06 eV higher than those that are used, and one element's may be many times that, which would shift the formation energies, but not the levels."]}, "run_times": {"this_property": ["Our DFT code, r²SCAN single point, 2 runs (8 atoms): 6 s (48 k-points) and 18 s (200 k-points) on 4 vCPUs (AMD EPYC).", "Our DFT code, r²SCAN single point with band energies (8 atoms, 96 k-points, bands at 194 k-points): 19 s on 16 vCPUs (AMD EPYC).", "Our DFT code, r²SCAN single point with band energies, 3 runs (8 atoms, 96 k-points): from 13 s (bands at 6 k-points) to 19 s (bands at 16 k-points) on 4 vCPUs (AMD EPYC), summing to 48 s.", "Our DFT code, HSE06 single point with band energies, 2 runs (8 atoms, 75 k-points): 2.7 min (bands at 5 k-points) and 2.9 min (bands at 2 k-points) on 16 vCPUs.", "Our DFT code, HSE06 single point (8 atoms, 75 k-points): 60 s on 16 vCPUs (AMD EPYC).", "Our DFT code, r²SCAN single point with band energies (8 atoms, 75 k-points, bands at 4 k-points): 10 s on 4 vCPUs (AMD EPYC 9R45).", "Our DFT code, r²SCAN DFPT permittivity and Born charges with their ground state (8 atoms, 48 k-points): 8.1 min on 4 vCPUs (Intel Xeon 6975P-C).", "Our DFT code, r²SCAN DFPT Γ-point phonons with their ground state (8 atoms, 48 k-points): 46 min on 4 vCPUs (AMD EPYC).", "pydefect, finite-size charge corrections, 8 runs: 2 to 4 s each on 4 vCPUs (AMD EPYC), summing to 24 s.", "Its runs, timed or not, include those on the perfect crystal, and any on an element, but not those behind its hull of competing phases."]}}